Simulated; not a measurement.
{"property": "migration barrier of a dopant or an impurity", "host": "HfSiO4", "host_structure": "zircon-type", "guest": "Fe", "defect": "interstitial Fe", "charge": 3, "unpaired_electrons": 5, "choice_of_charge": "A rough first look in r²SCAN tried the charges +3, +2, +1 and 0. This one was taken as the lowest of those over part of the gap. It needn't be the stable one at a given Fermi level.", "definition": "The highest point of the lowest path that was found on which the guest can travel without end in at least one direction, counted from the defect's lowest form (a form is a relaxed local minimum), at a fixed charge and spin. As for diffusion in equilibrium, the path needn't pass through that form, though a guest that starts there has to get out of it first. The guest may take a host atom's site while that atom stays beside it (within 3.3 Å for the lowest form, unless the path has a lower one, and about 4.7 Å on the way, or 0.3 Å more in the larger cell). It leaves out the energy to form the defect, and any trapping at others.", "method": "Plane-wave PAW DFT in our DFT code, on the host's r²SCAN lattice, with the supercell fixed and all atoms free. Forms were relaxed from many starts and joined by climbing-image elastic bands, in r²SCAN at 420 eV, in 96 sites with one mean-value k-point. The search then went on from its low forms and hops in 324 sites with the Γ point. In all it took 200 relaxations and 123 bands in r²SCAN. r²SCAN's barrier is from single points on the deciding structures, at 520 eV with one mean-value k-point. HSE06's adds to each of those the change from r²SCAN to HSE06 in the 96-site cell, where both relaxed the forms and the bands. HSE06 had no search of its own. The number of unpaired electrons was held, and a path on which it changes could be lower. A charged cell has a uniform background, and no correction, which would nearly cancel in a barrier. There is no zero-point, thermal, spin–orbit or added dispersion term.", "known_errors": "Against measured barriers of interstitials, r²SCAN missed 13 in covalent semiconductors, mostly silicon, by 0.11 eV on average (at worst 0.75 too low); 5 of H, Li and He in TiO₂, SnO₂ and In₂O₃ by 0.42 eV on average (at worst 1.15 too low); and 10 loosely measured ones, most in nitrides, by 0.43 eV on average (at worst 1.15 too low). HSE06 did about as well. None was of a halogen or in HfO₂, ZrO₂ or Al₂O₃, and a measured barrier can include trapping or be along a harder direction. The search can miss a lower form or path. A second one, with other random starts and twice the effort, moved 3 of 97 barriers by over 0.1 eV. VASP, on the same structures, came within 0.02 eV of 18 r²SCAN barriers of closed-shell defects in hosts with a gap, on average, and 0.11 at worst.", "migration_barrier_eV": {"r2SCAN": 0.34, "HSE06": 0.41}, "r2SCAN_barrier_is_for_travel": "along [0 0 1]", "directions": {"about": "These are r²SCAN's as relaxed, and those by extent count from form A. Directions and planes are in the conventional cell, and stand for their equivalents, which together may span more dimensions than one path does. All but the lowest had a lighter search, and so are upper bounds.", "r2SCAN_barriers_by_extent_of_travel_eV": {"along [0 0 1]": 0.34, "in all three dimensions": 1.66}}, "path": {"about": "Structures and energies here are r²SCAN's as relaxed, before the final single points, and energies count from form A. A letter stands for all of a form's copies by symmetry, and a hop may be taken either way. Up to five of the lowest forms are listed, with those on the path. Other atoms than those named may lie well off their sites.", "forms": {"A": {"r2SCAN_energy_eV": 0.0, "is": "Fe between the sites. Nearest to the guest are 6 O at 1.91 to 2.07 Å."}, "B": {"r2SCAN_energy_eV": 0.67, "is": "Fe between the sites. Nearest to the guest are 5 O at 1.78 to 2.18 Å."}}, "hops": [{"hop": 1, "between": ["A", "A"], "largest_moves": "Fe by 1.5 Å", "r2SCAN_energies_along_it_eV": [0.0, 0.2, 0.34, 0.2, 0.0], "is_the_highest": true}], "a_sequence_of_hops_that_repeats": [1], "at_the_highest_saddle": "Nearest to the guest are 4 O at 1.86 to 1.92 Å."}, "other_spins_with_energies_over_this_lowest_form": [{"unpaired_electrons": 1, "lowest_form_eV": {"r2SCAN": 0.13, "HSE06": 0.44}, "top_of_its_path_eV": {"r2SCAN": 1.32, "HSE06": 1.76}}, {"unpaired_electrons": 3, "lowest_form_eV": {"r2SCAN_in_the_smaller_cell": 0.31}, "top_of_its_path_eV": {"r2SCAN_in_the_smaller_cell": 0.98}}], "r2SCAN_as_relaxed_by_sites_in_the_supercell_eV": {"96": 0.35, "324": 0.34, "96, for the larger cell's form and saddle": 0.35}, "structures": {"about": "The cells are the host's r²SCAN ones. The atoms are those within 4.5 Å of the guest, in Å from it, as r²SCAN relaxed them. The saddle needn't lie beside the lowest form.", "space_group": "I4_1/amd (141)", "conventional_cell_ang": [[6.582, 0.0, 0.0], [0.0, 6.582, 0.0], [0.0, 0.0, 5.971]], "supercell_ang": [[-9.872, 9.872, 8.957], [9.872, -9.872, 8.957], [9.872, 9.872, -8.957]], "lowest_form": ["Fe 0.00 0.00 0.00", "O 1.86 -0.33 0.29", "O -1.85 -0.32 -0.30", "O -0.41 1.60 1.13", "O 0.41 1.60 -1.14", "O -0.37 -1.37 1.51", "O 0.36 -1.37 -1.51", "Si -1.80 -1.64 0.74", "Si 1.80 -1.64 -0.76", "Hf 1.86 1.93 0.82", "Hf -1.85 1.93 -0.84", "O 1.68 0.56 2.61", "O -1.68 0.56 -2.63", "Si -1.66 1.73 2.23", "Hf 1.74 -1.58 2.29", "Si 1.66 1.73 -2.24", "Hf -1.73 -1.58 -2.30", "O 1.77 -2.77 0.36", "O -1.77 -2.77 -0.37", "O -2.85 1.81 1.13", "O 2.85 1.81 -1.14", "O -1.67 0.51 3.28", "O 1.67 0.51 -3.30", "O -2.87 -1.60 1.90", "O 2.87 -1.60 -1.92", "O -1.62 3.87 -0.33", "O 1.62 3.87 0.32", "O 1.68 2.99 2.66", "O -1.67 2.99 -2.67", "O 3.80 1.80 1.18", "O -3.80 1.80 -1.19", "O 0.42 -1.51 4.08", "O -0.42 -1.51 -4.09", "O 3.75 -1.52 1.83", "Si 1.66 1.75 3.73", "O -3.75 -1.52 -1.85", "Hf -1.71 -1.53 3.82", "Si -1.66 1.75 -3.75", "Hf 1.71 -1.53 -3.83"], "highest_saddle": ["Fe 0.00 0.00 0.00", "O 1.75 -0.42 0.47", "O -0.42 1.75 -0.47", "O -0.40 -1.63 -0.94", "O -1.63 -0.40 0.94", "O 1.55 0.45 -1.80", "O 0.45 1.55 1.80", "Si -1.79 -1.79 0.00", "Hf 1.91 1.91 0.00", "Si -1.73 1.72 -1.53", "Si 1.72 -1.73 1.53", "Hf 1.80 -1.75 -1.57", "Hf -1.75 1.80 1.57", "O -1.63 0.42 -2.49", "O 0.42 -1.63 2.49", "O 1.72 -2.85 0.38", "O -2.85 1.72 -0.38", "O -2.88 -1.71 -1.13", "O -1.71 -2.88 1.13", "Si 1.64 1.64 -2.96", "Si 1.64 1.64 2.96", "O 0.46 -1.63 -3.36", "O -1.63 0.46 3.36", "Hf -1.67 -1.64 -3.06", "Hf -1.64 -1.67 3.06", "O 1.72 2.89 -1.90", "O 2.89 1.72 1.90", "O 3.82 1.67 -0.43", "O 1.67 3.82 0.43", "O -1.67 2.90 -2.60", "O 2.90 -1.67 2.60", "O 3.77 -1.61 -1.08", "O -1.61 3.77 1.08", "O 0.42 1.66 -4.02", "O 1.66 0.42 4.02"]}, "warnings_in_any_run_including_those_set_aside": {"cutoff_below_recommended": "The cutoff of 420 eV is below the recommended 500 eV.", "changed_orbitals": "An atom's p, d or f electrons moved to other orbitals or atoms between two SCF runs.", "changed_spin": "The magnetic moment of an atom or the cell changed by 0.9 Bohr magnetons between two SCF runs.", "neb_end_point": "The first end point is at least 0.720 eV higher than another geometry on the same side of the energy maximum, so the barrier from this end point is underestimated.", "neb_electronic_states": "The barrier may be based on energies from two different electronic states.", "lost_moment": "An atom or the cell lost its initial magnetic moment."}, "run_times": ["a first look at one charge, with several r²SCAN relaxations side by side, in our DFT code (97 atoms): 870 s on 16 vCPUs (AMD EPYC).", "a stretch of the search, which is many r²SCAN relaxations and elastic bands, in our DFT code, 7 runs (97 atoms): 1,831 to 6,725 s each on 16 vCPUs (AMD EPYC).", "r²SCAN single point, in our DFT code, 10 runs (97 atoms): 15 to 69 s each on 16 vCPUs (AMD EPYC).", "a stretch of the search, which is many r²SCAN relaxations and elastic bands, in our DFT code, 2 runs (325 atoms): 2,768 to 3,948 s each on 32 vCPUs (AMD EPYC).", "r²SCAN single point, at the higher cutoff and on the finer mesh, in our DFT code, 4 runs (325 atoms): 313 to 471 s each on 16 vCPUs (AMD EPYC).", "relaxations in r²SCAN and then in HSE06, in our DFT code, 2 runs (97 atoms): 223 to 409 s each on 16 vCPUs (AMD EPYC).", "elastic bands in r²SCAN and then in HSE06, with their ends' relaxations, in our DFT code, 2 runs (97 atoms): 695 to 1,469 s each on 16 vCPUs (AMD EPYC).", "HSE06 single point, in our DFT code, 2 runs (97 atoms): 138 to 205 s each on 16 vCPUs (AMD EPYC)."]}